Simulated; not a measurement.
{"formula": "CsCo2PaO6", "space_group": "Cmcm", "property": "relaxed structure and formation energy", "method": {"name": "r²SCAN+U (U = 2.3 eV on Co)", "program": "dft", "known_error": "On oxides and halides with a U in our tests, it missed measured formation enthalpies by 0.03 eV per atom and volumes by 1% on average."}, "notes": ["A learned potential took the relaxation's first steps, and DFT finished it. No distortion of lower symmetry was looked for, except any that an order of spins or orbitals brings, so the crystal may be unstable against one.", "The values with spin–orbit coupling rest on a further run, with no atom moved and the spins started along c. All the others leave it out. With Pa to Cm we haven't tested the coupling's effect on the formation energy against measurement, and it can differ much between functionals and between programs.", "The hull is built from a list of measured and predicted phases of these elements, in the same method. Most of those were relaxed by a learned potential and then loosely by DFT, which in a few left the potential's cell as it was.", "The energies of the metals with a U, and of O₂, F₂ and Cl₂, each have a shift that is fitted to measured formation enthalpies.", "A label such as O1 counts that element's sites, in the structure's order.", "The formation energy is relative to bcc Cs, Co's fitted energy, tetragonal Pa and O₂'s fitted energy.", "Our list of phases has no other structure of this formula, so none was compared.", "Few compounds of Pa have been made, so a missing competing phase is likelier than usual.", "Protactinium has no stable isotope, so this crystal is radioactive.", "Its gap is called direct or indirect in the zone of the magnetic cell, which is twice as large as the crystal's primitive cell and folds its bands.", "In our tests on oxides, the gap in r²SCAN with a U missed measured ones by 0.5 eV on average, and was about as often too wide as too narrow.", "With spin–orbit coupling a gap in r²SCAN+U is usually too narrow, so it needn't be nearer the real one than the gap without.", "r²SCAN+U can choose the wrong magnetic order, or give one to a crystal that really has none."], "caution": "Some of these results are doubtful; see the notes after them.", "structure": {"cell": {"a": 8.658, "b": 11.894, "c": 6.948}, "sites": [["Cs", "4c", 0, 0.1062, 0.25], ["Co", "8g", 0.1612, 0.3845, 0.25], ["Pa", "4c", 0, 0.6637, 0.25], ["O", "8f", 0, 0.3424, 0.066], ["O", "8g", 0.1762, 0.5343, 0.25], ["O", "8g", 0.1777, 0.7922, 0.25]], "relaxed_in": "r²SCAN+U (U = 2.3 eV on Co)", "before_relaxation": {"source": "a calculated one from the Alexandria database", "space_group": "Cmcm", "cell": {"a": 8.716, "b": 11.907, "c": 7.029}, "sites": [["Cs", "4c", 0, 0.103, 0.25], ["Co", "8g", 0.1595, 0.3836, 0.25], ["Pa", "4c", 0, 0.6645, 0.25], ["O", "8f", 0, 0.34, 0.0657], ["O", "8g", 0.1747, 0.5342, 0.25], ["O", "8g", 0.177, 0.7933, 0.25]]}}, "values": {"formation_energy_eV_per_atom": -2.186, "energy_above_hull_meV_per_atom": 123, "band_gap_eV": 2.12, "gap_is_direct": true, "least_direct_gap_eV": 2.12, "density_g_per_cm3": 5.36, "volume_Å3_per_atom": 17.89, "magnetic_order": "antiferromagnetic", "kind_of_order_is_decided_in_this_method": true, "net_moment_μB_per_formula_unit": 0.0, "formation_energy_with_spin_orbit_eV_per_atom": -2.199, "band_gap_with_spin_orbit_eV": 2.0, "dimensions_of_bonding": 3, "is_polar": false, "nearest_neighbours_Å": {"Co–O": 1.77, "Pa–O": 2.17, "Cs–O": 2.93}, "neighbours": {"Cs": "4 O (2 at 2.93 and 2 at 3.09 Å) [CsO₄, with angles of 49, 105 and 146°; 2 more O at 3.56 Å]", "Co": "4 O (1 at 1.77, 1 at 1.79 and 2 at 1.96 Å) [CoO₄, with angles of 82, 108, 114 and 124°]", "Pa": "6 O (4 at 2.17 and 2 at 2.20 Å) [PaO₆ octahedron]", "O1": "2 Co at 1.96 Å (91° apart), 1 Pa at 2.20 Å and 1 Cs at 3.09 Å", "O2": "1 Co at 1.79 Å, 1 Pa at 2.17 Å and 1 Cs at 2.93 Å", "O3": "1 Co at 1.77 Å and 1 Pa at 2.17 Å"}, "shortest_distances_of_other_pairs_Å": {"Co–Co": 2.79, "Cs–Co": 3.59, "Co–Pa": 3.6}, "lowest_mixture_of_other_formulas": [{"formula": "CsPaO3", "space_group": "Fd-3m", "share_of_atoms": 0.342, "formation_energy_eV_per_atom": -3.392, "structure_is_from": "our own calculations"}, {"formula": "Co3O4", "space_group": "Fd-3m", "share_of_atoms": 0.295, "formation_energy_eV_per_atom": -1.309, "structure_is_from": "the Materials Project"}, {"formula": "Cs3Co7O14", "space_group": "P1", "share_of_atoms": 0.253, "formation_energy_eV_per_atom": -1.288, "structure_is_from": "our own calculations"}, {"formula": "Pa2O5", "space_group": "R-3m", "share_of_atoms": 0.111, "formation_energy_eV_per_atom": -3.954, "structure_is_from": "our own calculations"}], "energy_above_that_mixture_meV_per_atom": 123}, "notes_on_the_results": {"notes": ["Through its 4 O, Co shares an edge with 1 Co, and corners with 4 Pa. Through its 6 O, Pa shares corners with 8 Co. That count leaves out Cs.", "Occupations of the d shells' natural orbitals, out of 1 for each spin, with U = 2.3 eV on Co: Co, majority 1.00 × 2, 0.99 × 3 and minority 0.98, 0.34, 0.29, 0.20, 0.18.", "The electrons with a U may settle in several states, and this is the lowest that a search found in this cell.", "Its band edges weren't searched for again with spin–orbit coupling, so its gap with that may be too wide."]}, "run_times": {"relaxation_and_ground_state": ["The learned potential PET-OMat, first guess at the structure, which DFT may not use (20 atoms): 10 s on 4 vCPUs (Intel Xeon).", "r²SCAN+U single point, 17 runs: from 20 s (20 atoms, 3×3×3 k-mesh, light settings) to 2.0 min (40 atoms, 12 k-points, spin-polarised, light settings) on 4 vCPUs (Intel Xeon), summing to 21 min.", "r²SCAN+U single point, 11 runs (spin-polarised): from 18 s (40 atoms, 8 k-points, light settings) to 87 s (40 atoms, 96 k-points) on 16 vCPUs, summing to 8.3 min.", "r²SCAN+U search for the lowest filling of the orbitals, 2 runs (spin-polarised, light settings): 44 s (40 atoms, 4 k-points) and 1.7 min (20 atoms, 8 k-points) on 4 vCPUs (Intel Xeon).", "r²SCAN+U relaxation, 3 runs (20 atoms): from 22 s (48 k-points, 2 steps) to 1.8 min (32 k-points, spin-polarised, 8 steps) on 16 vCPUs (Intel Xeon), summing to 3.9 min.", "r²SCAN+U single point with band energies, 3 runs (40 atoms, spin-polarised): from 74 s (12 k-points, bands at 11 k-points) to 6.1 min (96 k-points, bands at 59 k-points) on 16 vCPUs (Intel Xeon), summing to 10 min.", "r²SCAN+U+SOC single point with band energies (40 atoms, 12 k-points, bands at 11 k-points): 12 min on 16 vCPUs (Intel Xeon).", "Together these used 11 vCPU-hours."]}}